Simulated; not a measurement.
{"formula": "CaHClF2", "space_group": "P2_1/m", "property": "spin–orbit splittings at the band edges", "method": {"name": "r²SCAN with spin–orbit coupling", "program": "dft", "known_error": "In our tests on 11 semiconductors with no atom heavier than tellurium, r²SCAN's split-off energies were typically 5% under the measured ones (in Carrier and Wei, arXiv:cond-mat/0403409), while its gaps are usually too narrow, and its spin splittings have had only one test against measurement (Sakano et al., arXiv:1205.3005)."}, "notes": ["The bands, and so the gap, were made self-consistent with spin–orbit coupling, with no atom moved.", "The crystal has an inversion, which with time reversal keeps every level twofold, so no band's spins are split.", "The remaining notes are on the crystal's structure and ground state.", "The gap of a halide in r²SCAN is typically 25 to 35% too narrow, by our tests."], "structure": {"cell": {"a": 5.048, "b": 3.915, "c": 6.799, "beta": 102.97}, "sites": [["Ca", "2e", 0.1664, 0.25, 0.2445], ["H", "2e", 0.3758, 0.25, 0.8667], ["Cl", "2e", 0.7307, 0.25, 0.4372], ["F", "2e", 0.1081, 0.25, 0.8899], ["F", "2e", 0.5769, 0.25, 0.8732]], "relaxed_in": "r²SCAN", "starting_structure": "a calculated one from the Alexandria database"}, "values": {"r²SCAN_gap_without_the_coupling_eV": 6.43, "r²SCAN_gap_with_the_coupling_eV": 6.39, "valence_top_at": "Γ", "conduction_bottom_at": "Γ", "valence_spin_splitting_meV": 0, "valence_spin_splitting_coefficient_α_eV_Å": 0, "conduction_spin_splitting_meV": 0, "conduction_spin_splitting_coefficient_α_eV_Å": 0}, "ground_state": {"method": "r²SCAN", "program": "dft", "energy_above_hull_meV_per_atom": 27, "magnetic_order": "none"}, "notes_on_the_results": {"notes": ["Without the coupling, neither edge is a threefold level that lies clear of the other bands, so no split-off energy is given."]}, "run_times": {"this_property": ["r²SCAN+SOC single point with band energies (10 atoms, 72 k-points, with a search for the band edges over many further k-points): 3 s on 16 vCPUs (AMD EPYC)."]}}